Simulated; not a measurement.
{"series": "Guests put into the same voids of amorphous WN, in which only the guest changes", "guest": "V", "host": "amorphous WN", "what": "One extra V atom, put in turn into each cell's roomiest void and the roomiest that lies 4.5 Å or more from that, and the lowest way that was found out of the place in which it comes to rest. That can be the site of a host atom, which it has pushed away. These are single hops, often uphill or with neighbours moving too, and not a path across the film.", "method": "Plane-wave PAW DFT in our DFT code, in neutral cells at the host's own lattice, with a Gaussian smearing of 0.1 eV and no vibrational terms. r²SCAN relaxed the atoms to about 0.025 eV/Å, and ran climbing-image elastic bands to 0.06, at the one k-point (¼, ¼, ¼) and without the program's default test that a top has only one unstable direction. Its energies are single points with a search for lower electronic states, on a shifted 2×2×2 mesh, with a smooth cutoff centred on 510 eV, and are extrapolated to no smearing. PBEsol and RPBE have the same structures, scaled to the host's volume in that functional, with no relaxation or search of their own, so a very low barrier can come out negative. They start from r²SCAN's state, or for a foreign guest from V to Ni afresh, with a moment on it.", "search": "The learned potential PET-MAD-S 1.6 let the guest fall, up to six times, to any lower state that it found within 2 Å or behind a barrier under 0.3 eV. It then pulled it in up to 16 directions until it rested in a well 2 Å or more away, and relaxed up to six of those paths. r²SCAN ran up to four of the lowest. From r²SCAN's start, another learned potential then made bands to up to 32 points around the guest, and r²SCAN ran up to three of the lowest. Where r²SCAN met a lower start, both searches proposed again from there, for up to six rounds in all. r²SCAN's lowest band from the last start that moves the guest 1.8 Å or more is given, with any that ends in a well preferred. In 2 of the voids a like guest's result pointed to a much lower path or site, so its path, or its whole structure with this guest in its place, was tried too, with more rounds from any lower start. ", "definitions": "The solution energy is the cell's with the guest, less the host's and that of an atom of the guest's element. Where the host relaxed to a lower state once the guest was taken out, that state is the reference (host_settled_by_eV). The barrier is the path's top over its start, and the top over the element is the sum of those two. Any settling of the glass along the path counts in its top and end. An element's reference is its crystal, relaxed in each functional: body-centred cubic V. A rate is (kT/h) exp(−barrier/kT), with that prefactor assumed, for a guest that is already at the start. It ignores the hop back, and so is no rate of diffusion. Neighbours lie within 0.45 Å of the sum of the two covalent radii. Charges and volumes are Bader's, and are null where the program warned of unstable basins at or beside the guest, and for Be, whose charges proved erratic. Moments are Hirshfeld's, and in a host that is otherwise no magnet a small one on the cell alone may be an artefact. atoms_near lists those within 3.6 Å of the guest, by their x, y and z from it in Å. band is at the one k-point, and gives each image's distance of the guest from its start in Å, and its energy in eV. Of the other bands, an unfinished one was usually stopped as too high, so its top is no saddle, and one to no well ends under 0.05 eV below its top. band's_warnings are the program's own codes. estimated_change_at_a_relaxed_volume_eV comes from the pressures and the bulk modulus, and isn't included in any value.", "lab_check": "This missed its check. It rests on three loose measurements of Cu's activation energy, with a mark of 25% on average. The last probably includes the energy of solution, and our mean top over the element is 58% under it. We found no value that we could use for amorphous Ta–N, Ta–Si–N, Ti–Si–N, W–N or a carbide. In 32 scored cases in metallic glasses the same barrier was on average 53% off, and too low in all. So these single hops' barriers and rates shouldn't be taken for those of long-range diffusion. No solution energy was checked.", "known_errors": "Sites differ, so in nitrides and carbides a case's mean solution energy has a standard error of about 0.24 eV (34% of its typical size), and its mean barrier one of 0.23 eV (18%). In other hosts those are 0.16 eV (26%) and 0.18 eV (16%). A missed path leaves a barrier too high, and a missed site leaves a solution energy too high and usually its barrier too low. A settling of the glass that no run exposed counts as binding, and leaves a solution energy too low. The later rounds of the search lowered the first round's top by over 0.1 eV in 161 of 791 voids. In 5% of hops the motion across the top is chiefly the host's, so the barrier of the guest's own step may differ. In 15 cases, a search twice as hard from another seed moved 90 solution energies by a mean of 0.24 eV (31% of their mean size): 22 down and 14 up by over 0.1 eV, and at worst by 2.0. It moved 88 barriers by a mean of 0.29 eV (22% of their mean size): 22 down and 24 up by over 0.1 eV, and at worst by 2.5. It moved those 15 cases' mean barriers by a mean of 0.16 eV (12% of their mean size). Going from the one k-point to the mesh moved 1309 barriers of voids and vacancies by a mean of 0.05 eV (5% of their mean size), and a 3×3×3 mesh then moved 16 voids' barriers by a mean of 0.02 eV (1% of their mean size). VASP's r²SCAN, on the same structures, differed from 23 barriers by a mean of 0.005 eV (0.5% of their mean size). The test of a top's order left 13 voids' barriers unchanged, 12 of them in metallic glasses. Three more, in trial cells of nitrides, gave no comparison, as the repeat found a lower start. No larger cell was tried.", "the_host": {"cells": "3 periodic cells with no surface, chosen from four or five for a low energy and no strong Bragg peak, though so small a cell can be partly ordered or demixed. Learned potentials quenched them from the melt (NEP89, under 1 GPa, at about 200 and 500 K/ps; PET-MAD-S 1.6 at about 300 K/ps), with springs to keep hot anions from pairing. The learned PET-MAD-S 1.6 annealed each briefly and kept whichever of 360 or more local disturbances, swaps of unlike atoms among them, lowered it, and r²SCAN relaxed it to about zero stress. Such a glass can still settle further, and a deposited film can be more porous, less pure or crystalline.", "atoms_in_a_cell": {"N": 56, "W": 56}, "in_r²SCAN_without_spin": {"density_g_cm3": 14.01, "one_cell's_rough_bulk_modulus_GPa": 280, "states_at_the_Fermi_level_per_eV_and_atom": 0.3, "mean_Bader_charges_e": {"N": -1.47, "W": 1.47}}}, "over_the_voids": {"solution_energy_eV": {"count": 6, "mean": {"r²SCAN": -1.36, "PBEsol": -1.67, "RPBE": -1.06}, "r²SCAN's_range": [-1.64, -1.02], "r²SCAN's_standard_error": 0.09, "methods'_agreement_beyond_0.05_eV": {"on_each_member's_sign": {"agree": 6, "disagree": 0}, "on_each_pair's_order": {"agree": 12, "disagree": 1, "too_close_to_tell": 2}}}, "barrier_eV": {"count": 6, "mean": {"r²SCAN": 1.56, "PBEsol": 1.68, "RPBE": 1.51}, "r²SCAN's_range": [0.86, 1.93], "r²SCAN's_standard_error": 0.18, "methods'_agreement_beyond_0.05_eV": {"on_each_member's_sign": {"agree": 6, "disagree": 0}, "on_each_pair's_order": {"agree": 10, "disagree": 3, "too_close_to_tell": 2}}}, "top_over_the_element_eV": {"count": 6, "mean": {"r²SCAN": 0.19, "PBEsol": 0.01, "RPBE": 0.45}, "r²SCAN's_range": [0.51], "r²SCAN's_standard_error": 0.15, "methods'_agreement_beyond_0.05_eV": {"on_each_member's_sign": {"agree": 2, "disagree": 1, "too_close_to_tell": 3}, "on_each_pair's_order": {"agree": 9, "disagree": 3, "too_close_to_tell": 3}}}}, "voids": [{"cell": 1, "solution_energy_eV": {"r²SCAN": -1.46, "PBEsol": -1.83, "RPBE": -1.07}, "barrier_eV": {"r²SCAN": 1.83, "PBEsol": 2.24, "RPBE": 1.89}, "top_over_the_element_eV": {"r²SCAN": 0.37, "PBEsol": 0.42, "RPBE": 0.81}, "end_over_start_eV": {"r²SCAN": 1.7, "PBEsol": 2.13, "RPBE": 1.74}, "log10_of_the_hop's_rate_per_s": {"100 °C": {"r²SCAN": -11.8, "PBEsol": -17.4, "RPBE": -12.6, "spread": 5.6}, "400 °C": {"r²SCAN": -0.5, "PBEsol": -3.7, "RPBE": -1.0, "spread": 3.2}}, "in_r²SCAN": {"start's_distance_from_the_void_Å": 0.3, "at_the_start": {"neighbours": {"N": {"count": 5, "shortest_Å": 1.97, "mean_Å": 2.07}, "W": {"count": 9, "shortest_Å": 2.77, "mean_Å": 2.98}}, "charge_e": 1.49, "volume_Å³": 8.8, "moment_μB": 0.9, "cell's_moment_μB": 0.9, "moment's_size_in_each_method_μB": {"r²SCAN": 0.9, "PBEsol": 0.0, "RPBE": 0.0}}, "host_atoms_displaced_over_1_Å_at_the_start": {}, "rise_in_the_cell's_pressure_on_insertion_GPa": 0.15, "estimated_change_at_a_relaxed_volume_eV": {"solution_energy": 0.0, "barrier": -0.02}, "at_the_top": {"neighbours": {"N": {"count": 5, "shortest_Å": 1.97, "mean_Å": 2.13}, "W": {"count": 6, "shortest_Å": 2.52, "mean_Å": 3.03}}, "charge_e": 1.58, "volume_Å³": 9.2, "moment_μB": 1.2, "cell's_moment_μB": 1.2, "moment's_size_in_each_method_μB": {"r²SCAN": 1.2, "PBEsol": 0.7, "RPBE": 1.0}}, "moving_most_across_the_top": "the guest", "at_the_end": {"neighbours": {"N": {"count": 5, "shortest_Å": 1.93, "mean_Å": 2.1}, "W": {"count": 6, "shortest_Å": 2.53, "mean_Å": 3.0}}, "charge_e": 1.51, "volume_Å³": 9.5, "moment_μB": 1.3, "cell's_moment_μB": 1.4, "moment's_size_in_each_method_μB": {"r²SCAN": 1.3, "PBEsol": 0.8, "RPBE": 1.0}}, "jump_Å": 2.15, "neighbours_left_behind": 9, "other_atoms_that_moved_over_1_Å": [], "band": [[0.0, 0.0], [0.1, 0.26], [0.7, 1.18], [1.1, 1.34], [1.2, 1.37], [1.7, 1.81], [2.1, 1.65]], "other_bands'_tops_eV": ["1.81", "1.83", "1.83"], "moved_with_spin": true, "rise_in_the_cell's_pressure_from_start_to_top_GPa": 1.01}}, {"cell": 1, "solution_energy_eV": {"r²SCAN": -1.02, "PBEsol": -1.45, "RPBE": -0.9}, "barrier_eV": {"r²SCAN": 1.22, "PBEsol": 1.49, "RPBE": 1.29}, "top_over_the_element_eV": {"r²SCAN": 0.2, "PBEsol": 0.04, "RPBE": 0.38}, "end_over_start_eV": {"r²SCAN": -0.81, "PBEsol": -0.61, "RPBE": -0.67}, "log10_of_the_hop's_rate_per_s": {"100 °C": {"r²SCAN": -3.6, "PBEsol": -7.2, "RPBE": -4.5, "spread": 3.6}, "400 °C": {"r²SCAN": 4.0, "PBEsol": 2.0, "RPBE": 3.5, "spread": 2.0}}, "in_r²SCAN": {"start's_distance_from_the_void_Å": 1.2, "at_the_start": {"neighbours": {"N": {"count": 5, "shortest_Å": 1.93, "mean_Å": 2.03}, "W": {"count": 7, "shortest_Å": 2.6, "mean_Å": 2.93}}, "charge_e": 1.56, "volume_Å³": 8.3, "moment_μB": 0.5, "cell's_moment_μB": 0.5, "moment's_size_in_each_method_μB": {"r²SCAN": 0.5, "PBEsol": 0.0, "RPBE": 0.0}, "atoms_near": "N -0.08 0.74 -1.78; N -0.57 -1.91 -0.01; N 0.57 1.90 0.46; N -1.95 0.61 0.22; N 1.53 -0.46 1.43; W 1.42 -2.18 0.13; W -0.97 2.34 -0.85; W 2.08 0.03 -1.85; W 2.52 1.12 0.65; W -2.46 -1.43 -0.23; W 0.57 -0.79 3.11; N -2.58 -0.55 -2.13; N -0.69 -2.20 2.59; N 2.58 1.94 -1.29; W -0.26 2.81 2.03; N 0.42 1.22 3.31"}, "host_atoms_displaced_over_1_Å_at_the_start": {"W": 1}, "rise_in_the_cell's_pressure_on_insertion_GPa": 1.16, "estimated_change_at_a_relaxed_volume_eV": {"solution_energy": -0.02, "barrier": -0.01}, "at_the_top": {"neighbours": {"N": {"count": 5, "shortest_Å": 1.82, "mean_Å": 2.16}, "W": {"count": 7, "shortest_Å": 2.55, "mean_Å": 2.96}}, "charge_e": 1.55, "volume_Å³": 9.2, "moment_μB": 0.9, "cell's_moment_μB": 0.9, "moment's_size_in_each_method_μB": {"r²SCAN": 0.9, "PBEsol": 0.2, "RPBE": 0.7}}, "moving_most_across_the_top": "the guest", "at_the_end": {"neighbours": {"N": {"count": 5, "shortest_Å": 1.93, "mean_Å": 2.04}, "W": {"count": 8, "shortest_Å": 2.66, "mean_Å": 3.01}}, "charge_e": 1.61, "volume_Å³": 7.9, "moment_μB": 0.0}, "jump_Å": 2.4, "neighbours_left_behind": 7, "other_atoms_that_moved_over_1_Å": [], "band": [[0.0, 0.0], [0.1, 0.12], [0.9, 1.31], [1.4, 1.18], [2.3, -0.63], [2.4, -0.72], [1.9, 0.69], [1.4, 1.01], [1.7, 1.06], [2.2, -0.16], [2.4, -0.64]], "band's_warnings": ["neb_end_point"], "other_bands'_tops_eV": ["1.32", "1.32", "1.33", "1.52 (unfinished)"], "moved_with_spin": true, "rise_in_the_cell's_pressure_from_start_to_top_GPa": 0.4}}, {"cell": 2, "solution_energy_eV": {"PBEsol": -1.45, "RPBE": -0.73}, "barrier_eV": {"r²SCAN": 0.86, "PBEsol": 1.06, "RPBE": 1.04}, "top_over_the_element_eV": {"PBEsol": -0.39, "RPBE": 0.31}, "end_over_start_eV": {"r²SCAN": 0.25, "PBEsol": 0.08, "RPBE": 0.11}, "log10_of_the_hop's_rate_per_s": {"100 °C": {"r²SCAN": 1.3, "PBEsol": -1.4, "RPBE": -1.1, "spread": 2.7}, "400 °C": {"r²SCAN": 6.7, "PBEsol": 5.2, "RPBE": 5.4, "spread": 1.5}}, "in_r²SCAN": {"start's_distance_from_the_void_Å": 1.7, "at_the_start": {"neighbours": {"N": {"count": 5, "shortest_Å": 1.88, "mean_Å": 2.08}, "W": {"count": 6, "shortest_Å": 2.56, "mean_Å": 2.95}}, "charge_e": 1.61, "volume_Å³": 9.1, "moment_μB": 1.1, "cell's_moment_μB": 1.1, "moment's_size_in_each_method_μB": {"r²SCAN": 1.1, "PBEsol": 0.1, "RPBE": 0.6}}, "host_atoms_displaced_over_1_Å_at_the_start": {"N": 1, "W": 1}, "rise_in_the_cell's_pressure_on_insertion_GPa": -0.02, "estimated_change_at_a_relaxed_volume_eV": {"solution_energy": 0.0, "barrier": 0.0}, "at_the_top": {"neighbours": {"N": {"count": 6, "shortest_Å": 2.08, "mean_Å": 2.19}, "W": {"count": 7, "shortest_Å": 2.55, "mean_Å": 3.04}}, "charge_e": 1.53, "volume_Å³": 9.2, "moment_μB": 1.6, "cell's_moment_μB": 1.9, "moment's_size_in_each_method_μB": {"r²SCAN": 1.7, "PBEsol": 1.0, "RPBE": 1.3}, "atoms_near": "N -1.76 -0.15 1.11; N 0.67 0.92 1.77; N 0.43 -1.86 0.88; N -0.41 2.03 -0.70; N -1.41 -1.22 -1.41; N 1.29 -1.01 -1.69; W -2.05 0.78 -1.29; W 0.07 -2.61 -1.11; W 0.70 2.79 0.85; W 1.78 -0.76 2.32; N 2.96 -0.15 0.74; W -1.23 0.43 2.85; W -1.30 -2.25 1.90; W 3.13 -1.30 -0.90"}, "moving_most_across_the_top": "the guest", "at_the_end": {"neighbours": {"N": {"count": 5, "shortest_Å": 1.94, "mean_Å": 2.1}, "W": {"count": 6, "shortest_Å": 2.63, "mean_Å": 2.78}}, "charge_e": 1.42, "volume_Å³": 9.1, "moment_μB": 0.0}, "jump_Å": 2.32, "neighbours_left_behind": 7, "other_atoms_that_moved_over_1_Å": ["W 1.3"], "band": [[0.0, 0.0], [0.5, 0.86], [1.1, 0.43], [1.2, 0.71], [1.5, 0.21], [1.5, 0.1], [1.3, 0.15], [1.9, 0.06], [2.0, 0.37], [2.1, 0.5], [2.3, 0.17]], "band's_warnings": ["neb_end_point"], "other_bands'_tops_eV": ["1.18", "1.49", "1.18 (unfinished)", "1.18 (unfinished)", "1.54 (unfinished)"], "moved_with_spin": true, "rise_in_the_cell's_pressure_from_start_to_top_GPa": -0.1}}, {"cell": 2, "solution_energy_eV": {"r²SCAN": -1.42, "PBEsol": -1.74, "RPBE": -1.02}, "barrier_eV": {"r²SCAN": 1.93, "PBEsol": 1.83, "RPBE": 1.67}, "top_over_the_element_eV": {"r²SCAN": 0.51, "PBEsol": 0.09, "RPBE": 0.66}, "end_over_start_eV": {"r²SCAN": 1.66, "PBEsol": 1.38, "RPBE": 1.33}, "log10_of_the_hop's_rate_per_s": {"100 °C": {"r²SCAN": -13.2, "PBEsol": -11.8, "RPBE": -9.7, "spread": 3.5}, "400 °C": {"r²SCAN": -1.3, "PBEsol": -0.5, "RPBE": 0.6, "spread": 1.9}}, "in_r²SCAN": {"start's_distance_from_the_void_Å": 2.0, "at_the_start": {"neighbours": {"N": {"count": 5, "shortest_Å": 1.98, "mean_Å": 2.1}, "W": {"count": 6, "shortest_Å": 2.67, "mean_Å": 3.1}}, "charge_e": 1.61, "volume_Å³": 9.8, "moment_μB": 1.7, "cell's_moment_μB": 1.7, "moment's_size_in_each_method_μB": {"r²SCAN": 1.7, "PBEsol": 1.2, "RPBE": 1.5}, "atoms_near": "N -1.19 -0.23 -1.56; N 1.88 0.15 0.75; N 0.34 2.06 -0.22; N -1.03 1.16 1.45; N -0.08 -2.24 0.42; W 0.97 1.71 1.80; W 1.83 -1.92 1.32; W -1.06 -2.42 -1.51; N 1.78 -0.56 -2.40; W 0.01 -0.03 -3.10; W -1.32 2.99 0.28; N 0.84 0.36 3.30; N 2.49 -2.34 -0.61; W -2.65 0.72 2.23"}, "host_atoms_displaced_over_1_Å_at_the_start": {"W": 2}, "rise_in_the_cell's_pressure_on_insertion_GPa": 0.33, "estimated_change_at_a_relaxed_volume_eV": {"solution_energy": 0.0, "barrier": -0.02}, "at_the_top": {"neighbours": {"N": {"count": 5, "shortest_Å": 1.92, "mean_Å": 2.18}, "W": {"count": 7, "shortest_Å": 2.63, "mean_Å": 2.99}}, "charge_e": 1.44, "volume_Å³": 9.8, "moment_μB": 1.5, "cell's_moment_μB": 1.7, "moment's_size_in_each_method_μB": {"r²SCAN": 1.5, "PBEsol": 0.7, "RPBE": 1.1}}, "moving_most_across_the_top": "the guest", "at_the_end": {"neighbours": {"N": {"count": 5, "shortest_Å": 1.92, "mean_Å": 2.08}, "W": {"count": 7, "shortest_Å": 2.58, "mean_Å": 2.88}}, "charge_e": 1.46, "volume_Å³": 9.2, "moment_μB": 0.8, "cell's_moment_μB": 1.0, "moment's_size_in_each_method_μB": {"r²SCAN": 0.8, "PBEsol": 0.0, "RPBE": 0.1}}, "jump_Å": 2.22, "neighbours_left_behind": 6, "other_atoms_that_moved_over_1_Å": [], "band": [[0.0, 0.0], [0.3, 0.3], [0.9, 0.52], [1.1, 0.77], [1.6, 1.59], [1.9, 1.88], [2.2, 1.64]], "other_bands'_tops_eV": ["1.88", "2.14", "2.14 (unfinished)", "2.15 (unfinished)", "2.15 (unfinished)"], "moved_with_spin": true, "rise_in_the_cell's_pressure_from_start_to_top_GPa": 0.65}}, {"cell": 3, "solution_energy_eV": {"r²SCAN": -1.4, "PBEsol": -1.56, "RPBE": -1.0}, "barrier_eV": {"r²SCAN": 1.91, "PBEsol": 1.57, "RPBE": 1.67}, "top_over_the_element_eV": {"r²SCAN": 0.51, "PBEsol": 0.01, "RPBE": 0.67}, "end_over_start_eV": {"r²SCAN": 0.93, "RPBE": 0.67}, "log10_of_the_hop's_rate_per_s": {"100 °C": {"r²SCAN": -12.9, "PBEsol": -8.3, "RPBE": -9.7, "spread": 4.6}, "400 °C": {"r²SCAN": -1.1, "PBEsol": 1.4, "RPBE": 0.6, "spread": 2.5}}, "in_r²SCAN": {"start's_distance_from_the_void_Å": 1.6, "at_the_start": {"neighbours": {"N": {"count": 4, "shortest_Å": 1.94, "mean_Å": 1.98}, "W": {"count": 8, "shortest_Å": 2.68, "mean_Å": 2.99}}, "charge_e": 1.5, "volume_Å³": 8.7, "moment_μB": 0.0, "atoms_near": "N -0.63 -1.54 1.00; N -0.89 1.09 -1.39; N 1.80 -0.60 -0.62; N -1.18 1.20 1.07; W -1.38 -2.16 -0.78; W 0.45 1.76 2.02; W 2.60 0.36 1.00; W 0.17 -0.84 2.75; N -2.80 -0.51 -0.61; W 0.99 -1.67 -2.24; W -0.97 2.84 -0.29; N -0.95 -1.25 -2.69; W -3.08 0.86 0.99; N 2.17 2.41 0.83; N 1.38 0.35 -3.18; N 0.90 3.21 -1.04; W -0.76 0.73 -3.38"}, "host_atoms_displaced_over_1_Å_at_the_start": {}, "rise_in_the_cell's_pressure_on_insertion_GPa": 0.33, "estimated_change_at_a_relaxed_volume_eV": {"solution_energy": 0.0, "barrier": -0.01}, "at_the_top": {"neighbours": {"N": {"count": 4, "shortest_Å": 1.85, "mean_Å": 1.97}, "W": {"count": 8, "shortest_Å": 2.65, "mean_Å": 3.01}}, "charge_e": 1.47, "volume_Å³": 9.0, "moment_μB": 0.0, "atoms_near": "N 0.06 0.69 1.72; N 0.16 1.02 -1.58; N 0.26 -1.86 0.82; N -1.67 -0.78 -0.99; W -0.40 -2.40 -1.05; W -2.02 0.58 1.71; W -1.93 1.04 -1.81; W 0.06 2.80 -0.61; W 0.98 -0.95 2.56; W 1.63 1.85 1.80; N 2.85 -0.92 -0.88; N 0.06 -1.42 -2.87; N -0.99 -0.79 3.26; W -1.33 -2.47 2.10; W 3.47 0.11 0.72; N 0.35 3.29 1.38"}, "moving_most_across_the_top": "W, 2.7 Å from the guest", "at_the_end": {"neighbours": {"N": {"count": 3, "shortest_Å": 1.85, "mean_Å": 1.91}, "W": {"count": 9, "shortest_Å": 2.52, "mean_Å": 3.04}}, "charge_e": 1.39, "volume_Å³": 8.9, "moment_μB": 0.0}, "jump_Å": 2.25, "neighbours_left_behind": 5, "other_atoms_that_moved_over_1_Å": ["W 2.0"], "band": [[0.0, 0.0], [0.1, 0.11], [0.7, 0.72], [1.0, 1.94], [1.1, 1.04], [1.4, 0.28], [1.5, 0.9], [1.5, 0.91], [1.6, 0.96], [2.1, 1.33], [2.2, 1.06]], "band's_warnings": ["neb_end_point"], "other_bands'_tops_eV": ["2.01", "3.63", "2.50 (unfinished)", "3.25 (unfinished)"], "moved_with_spin": false, "rise_in_the_cell's_pressure_from_start_to_top_GPa": 0.44}}, {"cell": 3, "solution_energy_eV": {"r²SCAN": -1.64, "PBEsol": -2.0, "RPBE": -1.65}, "barrier_eV": {"PBEsol": 1.88, "RPBE": 1.51}, "top_over_the_element_eV": {"PBEsol": -0.12, "RPBE": -0.14}, "end_over_start_eV": {"PBEsol": 1.09, "RPBE": 0.59}, "log10_of_the_hop's_rate_per_s": {"100 °C": {"r²SCAN": -8.6, "PBEsol": -12.5, "RPBE": -7.5, "spread": 5.0}, "400 °C": {"r²SCAN": 1.2, "PBEsol": -0.9, "RPBE": 1.8, "spread": 2.7}}, "in_r²SCAN": {"start's_distance_from_the_void_Å": 3.4, "at_the_start": {"neighbours": {"N": {"count": 3, "shortest_Å": 1.9, "mean_Å": 1.96}, "W": {"count": 8, "shortest_Å": 2.78, "mean_Å": 2.99}}, "charge_e": 1.32, "volume_Å³": 10.3, "moment_μB": 0.0, "atoms_near": "N -1.07 -1.18 1.04; N -0.76 1.79 0.39; N 1.33 -1.38 -0.54; W 0.48 -2.60 0.85; W -2.41 1.18 -0.88; W -0.66 0.48 -2.75; W -2.54 -1.37 -0.42; W 0.97 2.42 1.31; W 1.97 -0.34 -2.14; W 1.69 -0.46 2.59; N -1.32 -2.56 -1.38; N 0.94 1.56 -2.66; N 0.39 1.33 3.07; N 0.22 -1.12 -3.33; W -0.62 3.31 -1.06"}, "host_atoms_displaced_over_1_Å_at_the_start": {"N": 4, "W": 1}, "rise_in_the_cell's_pressure_on_insertion_GPa": 2.41, "estimated_change_at_a_relaxed_volume_eV": {"solution_energy": -0.09, "barrier": -0.15}, "at_the_top": {"neighbours": {"N": {"count": 4, "shortest_Å": 1.87, "mean_Å": 2.1}, "W": {"count": 10, "shortest_Å": 2.66, "mean_Å": 3.01}}, "charge_e": 1.33, "volume_Å³": 9.6, "moment_μB": 0.7, "cell's_moment_μB": 0.6, "moment's_size_in_each_method_μB": {"r²SCAN": 0.7, "PBEsol": 0.0, "RPBE": 0.0}}, "moving_most_across_the_top": "the guest", "at_the_end": {"neighbours": {"N": {"count": 4, "shortest_Å": 1.89, "mean_Å": 1.97}, "W": {"count": 8, "shortest_Å": 2.51, "mean_Å": 2.83}}, "charge_e": 1.32, "volume_Å³": 8.4, "moment_μB": 0.0}, "jump_Å": 2.96, "neighbours_left_behind": 7, "other_atoms_that_moved_over_1_Å": ["N 1.2", "W 1.1"], "band": [[0.0, 0.0], [0.1, 0.07], [0.1, 0.13], [0.1, 0.04], [0.2, 0.22], [1.2, 0.72], [1.4, 0.64], [1.7, 0.78], [2.5, 1.72], [2.9, 1.07], [3.0, 0.8]], "other_bands'_tops_eV": ["2.66", "2.98", "1.65 (to no well)", "2.74 (unfinished)", "3.46 (unfinished)"], "moved_with_spin": true, "rise_in_the_cell's_pressure_from_start_to_top_GPa": 1.6}}], "run_times": ["a search for paths on the learned potential PET-MAD-S 1.6 (113 atoms): 3,449 s on 16 vCPUs (AMD EPYC).", "r²SCAN relaxations and elastic bands in our DFT code, for a guest in a void, 13 runs (113 atoms): 780 to 8,435 s each on 16 vCPUs (AMD EPYC, AMD EPYC 9755, Intel Xeon, Intel Xeon 6975P-C).", "searches for saddles and their ends with a learned potential, and not DFT, 12 runs (113 atoms): 47 to 180 s each on one shared H100.", "searches for lower electronic states, and single points in r²SCAN, PBEsol and RPBE, in our DFT code, 2 runs (113 atoms): 2,518 to 3,368 s each on 16 vCPUs (AMD EPYC 9755).", "r²SCAN relaxations and elastic bands in our DFT code, for a guest in a void, 11 runs (113 atoms): 69 to 315 s each on one H100.", "a search for paths on the learned potential PET-MAD-S 1.6, 4 runs (113 atoms): 1,048 to 3,687 s each on 4 vCPUs (AMD EPYC).", "searches for lower electronic states, and single points in r²SCAN, PBEsol and RPBE, in our DFT code, 6 runs (112 to 113 atoms): 30 to 84 s each on one H100.", "r²SCAN relaxation of an element's crystal in our DFT code (1 atoms): 10 s on 8 vCPUs (AMD EPYC).", "PBEsol relaxation of an element's crystal in our DFT code (1 atoms): 8 s on 8 vCPUs (AMD EPYC).", "RPBE relaxation of an element's crystal in our DFT code (1 atoms): 8 s on 8 vCPUs (AMD EPYC).", "searches for lower electronic states, and single points in r²SCAN, PBEsol and RPBE, in our DFT code (112 atoms): 30 s on one H200."]}